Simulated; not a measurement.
{"formula": "Y4ZnSe3", "space_group": "I4/mmm", "property": "orbital make-up of the electronic states", "method": {"name": "r²SCAN, with Löwdin's projections of the states", "program": "our DFT code", "known_error": "In our tests on 61 crystals, our DFT code and VASP agreed within 0.05 eV on a centre and 1 point on a share nine times in ten, but another choice of orbitals often changes a share by 10 to 60% of itself, and typically moves a centre by 0.1 eV, or by 0.3 for an early metal's d and 0.7 for a metal's p."}, "notes": ["Our DFT code projects the states on free atoms' orbitals, made orthogonal by Löwdin's method, and our own script averages over energy, so counts and shares are approximate.", "A shell's centre is the mean energy of the middle 80% of its filled states, over all its element's atoms, and its marks are the means around their 10% and 90% points. Its count includes its share of the bonds, so a formally empty shell has one too.", "In our tests against measurement (in arXiv:1505.05245 and arXiv:2007.11150), r²SCAN put the d states of Zn and Cd 1.6 to 3.2 eV too high.", "Energies are from the Fermi level, and states are counted down to −17 eV. A shell may have gaps between its marks, so its centre is a mean and needn't be a level. Weight in a distant band can pull a mark far out, and the centre too.", "Densities of states are of both spins, and are converged to about 5%, except beside narrow peaks and in dips. Those at the Fermi level are averaged over about 0.1 eV, so beside a steep edge they take in its tail.", "The rest of the states lies in shells that aren't named, such as most elements' outer s, or in no orbital, as between the atoms. Most metals' empty p shells aren't projected on, so their neighbours' counts and shares take in part of that weight.", "The d shell of Y is wide enough to take in part of the neighbours' states, so its weight in the filled states and at the Fermi level can be too high.", "These states are calculated without spin–orbit coupling, which would split Se 4p."], "structure": {"cell": {"a": 5.793, "c": 11.573}, "sites": [["Y", "4c", 0, 0.5, 0], ["Y", "4e", 0, 0, 0.2472], ["Zn", "2a", 0, 0, 0], ["Se", "2b", 0, 0, 0.5], ["Se", "4d", 0, 0.5, 0.25]], "relaxed_in": "r²SCAN", "starting_structure": "a calculated one from the Alexandria database"}, "values": {"filled_shells": {"Y 4d": {"electrons_per_atom": 2.3, "centre_eV": -2.64, "lower_mark_eV": null, "upper_mark_eV": -0.3}, "Zn 3d": {"electrons_per_atom": 9.9, "centre_eV": -6.97, "lower_mark_eV": -7.0, "upper_mark_eV": -6.9}, "Se 4p": {"electrons_per_atom": 4.6, "centre_eV": -4.68, "lower_mark_eV": -5.8, "upper_mark_eV": -3.8}}, "states_at_the_fermi_level_per_eV_per_atom": 0.34, "mean_states_per_eV_per_atom_in_ranges_from_the_fermi_level": {"−1.5 to 0 eV": 0.5, "−0.3 to 0 eV": 0.41, "0 to 0.3 eV": 0.36, "0 to 1.5 eV": 0.42}, "shares_at_the_fermi_level_percent": {"Y 4d": 71, "Se 4p": 6, "the rest": 23}, "states_at_the_fermi_level_per_eV_per_atom_of_its_element": {"Y 4d": 0.49, "Zn 3d": 0.008, "Se 4p": 0.053}}, "ground_state": {"method": "r²SCAN", "program": "our DFT code", "energy_above_hull_meV_per_atom": 13, "magnetic_order": "none"}, "notes_on_the_results": {"notes": ["Part of Y 4d lies far down, among the s bands, which pull its lower mark down to −8.5 eV, so that isn't given as a value.", "Within 1.5 eV of the Fermi level the density of states, per eV and atom and averaged over about 0.1 eV, is highest (1.15) at −0.80 eV. It stays above half of that from −0.93 to −0.28 eV. Unaveraged, it is under 0.002, as in a gap or a very light band, from about −3.39 to −1.14 eV."]}, "run_times": {"this_property": ["Our DFT code, r²SCAN single point with density of states (8 atoms, 7×7×7 k-mesh, 13×13×13 k-mesh for the density of states): 15 s on 16 vCPUs (AMD EPYC)."]}}